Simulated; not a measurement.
{"material": "amorphous SiO₂/largely crystalline HfO₂ with an oxide layer of 75% Al and 25% Nb", "family": "dipole layers between amorphous silica and largely crystalline hafnia", "design": {"dopant": "Nb", "codopant": "Al", "share": 75}, "added_cations_1e14_per_cm2": {"Al": 5.44, "Nb": 1.81}, "method": "Learned potentials made this structure. NEP89 quenched the two films, and PET-MAD relaxed them, and then, with every mass set to 25 u, melted the middle of the stack at 5000 K, held it at 3200 K for 4.5 ps, cooled it to 1400 K in 9 ps and then to 100 K, and relaxed it. r²SCAN at 500 eV (PAW, Γ point, dipole correction) then relaxed it for up to 12 steps, towards 0.12 eV/Å. Atoms tagged 0 stayed where the potentials put them, and those tagged 2 moved as one body. The undoped stacks' and crystalline oxides' values were calculated beforehand in the DFT code, with the same PAW files. A threshold shift is the vacuum step of a blank, which is the same stack with a layer of HfO₂, less this stack's.", "check_against_measurements": "This method missed its check: for six elements, differences between mean shifts were 0.32 V off, where 0.25 was allowed and predicting no change gives 0.44. That supports a large change's direction, and not its size. The other quantities are unchecked. Measured with Al alone, in other stacks: +40 mV for each 10¹⁴/cm² (Suarez-Segovia et al., IEEE Electron Device Letters), and +0.12 V for 0.56 nm of its oxide (Zheng et al., IEEE Transactions on Electron Devices, 2022). No measured shift was compared for Nb.", "limits": "There is no silicon channel, gate metal or fixed charge, and the layer was put at the interface by hand. The potentials have no explicit long-range electrostatics. PET-MAD's energies favour large dipoles more than r²SCAN's do, so it probably exaggerates differences between layers. The slab's free faces can set its gap. The melt's height is fixed by an assumed volume for each oxide, which the added thickness mostly repeats.", "note": "This is one small glass. Its step scatters from glass to glass by 0.6 to 1.2 V, depending on the layer, so only the mean of many is a prediction. A state's shares are as the DFT code divides it among the atoms, and another division would give other shares.", "zero_of_the_shifts": "The blank only adds HfO₂ to HfO₂, which should shift nothing, yet its vacuum step lies 0.26 ± 0.05 V from that of the stack with no layer, for an unknown cause. So the zero of these shifts is unsure by about that much, and those from the blank were mostly more negative than the measured ones.", "threshold_shift_of_all_cells_V": {"mean": 0.291, "standard_error": 0.074, "cells": 128, "mean_from_the_stack_with_no_layer": 0.556}, "r2SCAN": {"vacuum_step_hafnia_less_silica_eV": -2.403, "slab_gap_eV": 3.126, "highest_filled_state_shares": {"O": 0.96, "Si": 0.03, "Hf": 0.0, "Al": 0.01, "Nb": 0.0}, "lowest_empty_state_shares": {"O": 0.34, "Si": 0.0, "Hf": 0.07, "Al": 0.01, "Nb": 0.58}, "threshold_shift_V": 1.437, "largest_force_left_eV_per_angstrom": 0.114, "dopants": {"Al": {"effective_coordination_number": 4.31, "oxygen_bond_angstrom": 1.807, "share_of_its_oxygens_on_Si": 0.25, "share_of_its_oxygens_on_Hf": 0.71}, "Nb": {"effective_coordination_number": 5.0, "oxygen_bond_angstrom": 1.969, "share_of_its_oxygens_on_Si": 0.0, "share_of_its_oxygens_on_Hf": 0.91}}, "Si_O_Si_bridges": 44, "oxygens_on_one_Si": 8, "O_O_bonds": 0}, "HSE06_on_that_structure": {"vacuum_step_hafnia_less_silica_eV": -2.499, "slab_gap_eV": 4.298}, "structure_from_the_learned_potentials": {"cell_angstrom": [10.5, 10.5, 29.0], "elements": "O Si Si Si O O O Si O O O O O O O Si O O Si Si O O Si O O Si O O Si O Si O Si O Si O O O Si O O O O O Si Si O O O Si O O O O Si O O Si O O O O O Si O Si O Si Si Si O O O O Hf O O O Hf Hf O Hf O Hf Hf O O Hf O O O O Hf O O O O Hf Hf O O O Hf O O Hf O O O O Hf O Hf Hf O O Hf Hf Hf O O O O O O O O O Hf O O Hf Hf Hf Hf O O O O Hf O O O O Al Al O Al Al O O O O O O O Nb O Nb O Al Al O O O O", "tags": "0001010110010101001110110111000101111000000100001001010101111010110001011212121111122222121211121222222211212221121212112122121111212212112221111111111111111111111111", "positions_angstrom": [[7.743, 0.365, 5.722], [9.655, 6.299, 8.341], [7.18, 1.645, 6.598], [7.636, 6.061, 13.811], [1.966, 5.513, 5.924], [2.806, 3.953, 9.852], [10.245, 7.582, 7.556], [2.206, 9.035, 10.439], [1.867, 7.298, 13.312], [6.762, 8.245, 5.528], [7.498, 1.3, 8.176], [9.706, 0.629, 10.873], [8.402, 5.485, 7.691], [5.446, 0.847, 12.302], [0.429, 5.288, 8.263], [9.112, 0.676, 12.41], [3.124, 0.401, 6.949], [3.268, 7.054, 7.687], [1.224, 6.658, 11.995], [2.119, 3.606, 11.274], [5.238, 3.867, 13.272], [9.973, 4.476, 5.971], [4.802, 5.381, 13.626], [6.132, 6.057, 14.367], [5.882, 6.712, 7.515], [8.954, 6.051, 11.323], [5.93, 8.566, 11.819], [7.059, 10.279, 10.31], [1.796, 0.036, 7.819], [5.55, 1.588, 6.398], [4.544, 6.226, 8.273], [1.684, 5.105, 11.777], [3.195, 3.532, 8.365], [9.107, 6.637, 9.83], [9.124, 3.616, 12.741], [8.438, 2.167, 12.59], [0.868, 2.604, 10.924], [1.057, 1.199, 8.713], [6.973, 10.341, 8.724], [4.412, 6.795, 5.389], [4.245, 4.676, 7.891], [9.366, 8.758, 5.537], [4.045, 2.17, 8.474], [3.554, 5.516, 14.654], [7.913, 9.271, 6.117], [8.308, 4.665, 6.293], [7.144, 5.593, 5.49], [2.264, 9.379, 8.864], [3.06, 2.757, 12.242], [2.872, 6.86, 6.109], [5.365, 10.351, 8.366], [4.844, 6.707, 9.818], [7.734, 9.245, 7.766], [3.632, 8.677, 11.063], [6.051, 6.814, 5.904], [1.659, 10.449, 11.04], [7.751, 3.126, 6.267], [6.412, 10.136, 11.816], [1.359, 7.668, 10.713], [4.09, 1.758, 14.752], [0.344, 5.798, 15.087], [1.903, 3.441, 7.353], [7.639, 6.434, 12.212], [0.908, 4.65, 6.83], [9.04, 4.421, 11.333], [4.769, 7.54, 11.246], [0.64, 10.018, 6.848], [0.274, 8.526, 6.356], [4.538, 0.976, 7.516], [0.7, 1.097, 10.36], [1.712, 7.989, 5.719], [7.816, 10.16, 12.754], [6.638, 5.776, 18.204], [2.277, 5.754, 21.79], [4.787, 2.153, 19.4], [10.25, 2.259, 21.583], [8.888, 7.45, 19.704], [2.278, 9.255, 21.793], [5.321, 0.834, 16.183], [4.901, 5.738, 19.405], [8.37, 4.586, 13.908], [7.471, 3.842, 18.133], [6.154, 7.692, 19.775], [3.743, 9.253, 23.19], [6.408, 0.51, 22.088], [7.523, 2.262, 21.791], [4.995, 5.76, 21.606], [6.408, 7.508, 22.089], [0.676, 9.099, 18.176], [5.038, 0.507, 23.563], [9.695, 9.278, 15.628], [7.854, 4.01, 23.607], [10.09, 5.822, 19.496], [8.733, 9.93, 19.203], [9.884, 1.836, 15.771], [7.52, 9.26, 21.794], [5.508, 10.211, 17.874], [3.743, 2.253, 23.19], [9.0, 2.259, 23.171], [10.292, 7.509, 23.538], [7.852, 0.511, 23.606], [10.249, 5.758, 21.583], [3.742, 5.754, 23.188], [4.995, 9.259, 21.607], [0.929, 7.475, 19.974], [10.223, 3.695, 15.46], [2.595, 7.503, 23.607], [0.687, 0.501, 19.929], [2.595, 4.004, 23.606], [5.039, 7.505, 23.564], [1.163, 0.504, 22.071], [3.574, 1.66, 17.328], [2.207, 7.471, 18.263], [1.163, 4.004, 22.069], [8.694, 4.178, 16.68], [2.595, 0.503, 23.611], [10.204, 2.352, 19.544], [9.0, 5.758, 23.171], [2.168, 4.101, 18.093], [6.114, 3.909, 19.916], [10.294, 4.005, 23.539], [3.666, 7.455, 19.741], [10.291, 0.508, 23.539], [5.039, 4.007, 23.565], [0.973, 5.69, 18.02], [4.996, 2.26, 21.608], [9.301, 6.783, 17.402], [4.525, 6.363, 12.332], [1.937, 0.282, 18.194], [3.5, 0.55, 19.707], [2.278, 2.252, 21.793], [4.625, 9.28, 19.499], [1.163, 7.505, 22.069], [8.999, 9.258, 23.171], [7.5, 9.143, 15.409], [7.522, 5.759, 21.792], [7.433, 0.54, 16.342], [6.261, 0.573, 19.96], [7.853, 7.508, 23.605], [6.408, 4.009, 22.089], [10.248, 9.258, 21.583], [7.366, 8.592, 17.287], [3.232, 9.188, 17.956], [0.944, 4.05, 19.938], [2.642, 1.981, 15.79], [7.495, 7.358, 18.56], [1.639, 0.511, 15.993], [2.095, 6.414, 14.769], [0.034, 0.349, 15.178], [10.123, 6.624, 12.26], [8.452, 1.926, 18.602], [1.794, 3.534, 16.071], [1.666, 7.542, 16.162], [5.669, 9.736, 15.07], [1.126, 2.258, 18.178], [6.056, 2.326, 17.719], [10.186, 7.384, 15.966], [0.024, 3.447, 13.505], [7.438, 0.303, 18.32], [3.508, 5.776, 17.881], [10.14, 8.932, 19.7], [4.54, 2.261, 12.991], [10.25, 0.32, 13.469], [8.376, 7.238, 14.748], [3.666, 3.813, 19.415], [8.935, 4.192, 19.501]]}, "structure_after_r2SCAN": {"cell_angstrom": [10.5, 10.5, 29.0], "elements": "O Si Si Si O O O Si O O O O O O O Si O O Si Si O O Si O O Si O O Si O Si O Si O Si O O O Si O O O O O Si Si O O O Si O O O O Si O O Si O O O O O Si O Si O Si Si Si O O O O Hf O O O Hf Hf O Hf O Hf Hf O O Hf O O O O Hf O O O O Hf Hf O O O Hf O O Hf O O O O Hf O Hf Hf O O Hf Hf Hf O O O O O O O O O Hf O O Hf Hf Hf Hf O O O O Hf O O O O Al Al O Al Al O O O O O O O Nb O Nb O Al Al O O O O", "tags": "0001010110010101001110110111000101111000000100001001010101111010110001011212121111122222121211121222222211212221121212112122121111212212112221111111111111111111111111", "positions_angstrom": [[7.743, 0.365, 5.722], [9.655, 6.299, 8.341], [7.18, 1.645, 6.598], [7.673, 5.954, 13.753], [1.966, 5.513, 5.924], [2.804, 3.93, 9.853], [10.245, 7.582, 7.556], [2.204, 9.012, 10.423], [1.943, 7.275, 13.171], [6.762, 8.245, 5.528], [7.498, 1.3, 8.176], [9.687, 0.577, 10.739], [8.402, 5.485, 7.691], [5.506, 0.809, 12.185], [0.429, 5.288, 8.263], [9.138, 0.621, 12.279], [3.124, 0.401, 6.949], [3.268, 7.054, 7.687], [1.224, 6.627, 11.902], [2.1, 3.565, 11.255], [5.35, 3.796, 13.03], [9.973, 4.476, 5.971], [4.88, 5.268, 13.49], [6.169, 5.903, 14.317], [5.882, 6.712, 7.515], [8.948, 6.025, 11.272], [5.953, 8.523, 11.777], [7.126, 10.231, 10.298], [1.796, 0.036, 7.819], [5.55, 1.588, 6.398], [4.544, 6.226, 8.273], [1.68, 5.068, 11.748], [3.195, 3.532, 8.365], [9.093, 6.667, 9.81], [9.125, 3.56, 12.606], [8.454, 2.094, 12.487], [0.853, 2.563, 10.903], [1.057, 1.199, 8.713], [6.973, 10.341, 8.724], [4.412, 6.795, 5.389], [4.245, 4.676, 7.891], [9.366, 8.758, 5.537], [4.045, 2.17, 8.474], [3.598, 5.301, 14.47], [7.913, 9.271, 6.117], [8.308, 4.665, 6.293], [7.144, 5.593, 5.49], [2.264, 9.379, 8.864], [3.045, 2.712, 12.225], [2.872, 6.86, 6.109], [5.365, 10.351, 8.366], [4.84, 6.7, 9.806], [7.734, 9.245, 7.766], [3.624, 8.655, 11.072], [6.051, 6.814, 5.904], [1.649, 10.421, 11.034], [7.751, 3.126, 6.267], [6.441, 10.073, 11.765], [1.354, 7.634, 10.624], [4.265, 1.627, 14.53], [0.478, 5.777, 14.982], [1.903, 3.441, 7.353], [7.635, 6.378, 12.166], [0.908, 4.65, 6.83], [9.031, 4.393, 11.221], [4.771, 7.52, 11.22], [0.64, 10.018, 6.848], [0.274, 8.526, 6.356], [4.538, 0.976, 7.516], [0.704, 1.064, 10.326], [1.712, 7.989, 5.719], [7.861, 10.078, 12.733], [6.894, 5.515, 17.889], [2.538, 5.442, 21.435], [5.006, 1.851, 19.062], [10.511, 1.947, 21.229], [9.107, 7.199, 19.466], [2.539, 8.943, 21.438], [5.52, 0.614, 15.862], [5.182, 5.457, 19.064], [8.395, 4.482, 13.797], [7.691, 3.54, 17.832], [6.42, 7.445, 19.396], [4.004, 8.941, 22.836], [6.669, 0.198, 21.734], [7.784, 1.95, 21.436], [5.256, 5.448, 21.251], [6.669, 7.196, 21.734], [0.7, 8.632, 17.676], [5.299, 0.195, 23.208], [9.914, 9.142, 15.315], [8.115, 3.698, 23.252], [10.262, 5.55, 19.15], [8.958, 9.719, 18.967], [10.145, 1.729, 15.548], [7.781, 8.948, 21.439], [5.681, 9.956, 17.525], [4.004, 1.941, 22.836], [9.261, 1.947, 22.816], [10.553, 7.197, 23.183], [8.113, 0.2, 23.251], [10.51, 5.446, 21.228], [4.003, 5.442, 22.833], [5.256, 8.947, 21.252], [1.175, 7.205, 19.63], [10.457, 3.609, 15.243], [2.856, 7.191, 23.252], [0.901, 0.071, 19.519], [2.856, 3.692, 23.251], [5.3, 7.193, 23.209], [1.424, 0.192, 21.716], [3.747, 1.378, 17.059], [2.482, 7.111, 17.98], [1.424, 3.692, 21.714], [8.945, 4.002, 16.465], [2.856, 0.191, 23.256], [10.384, 2.048, 19.194], [9.261, 5.446, 22.816], [2.388, 3.816, 17.834], [6.368, 3.617, 19.587], [10.555, 3.693, 23.184], [3.95, 7.147, 19.44], [10.552, 0.196, 23.184], [5.3, 3.695, 23.21], [1.173, 5.417, 17.689], [5.257, 1.948, 21.253], [9.402, 6.52, 17.218], [4.58, 6.336, 12.29], [2.169, 0.007, 17.853], [3.722, 0.266, 19.402], [2.539, 1.94, 21.438], [4.865, 8.997, 19.172], [1.424, 7.193, 21.714], [9.26, 8.946, 22.816], [7.711, 9.034, 14.971], [7.783, 5.447, 21.437], [7.615, 0.375, 15.977], [6.492, 0.261, 19.607], [8.114, 7.196, 23.25], [6.669, 3.697, 21.734], [10.509, 8.946, 21.229], [7.695, 8.532, 17.015], [3.383, 8.897, 17.724], [1.161, 3.758, 19.598], [2.819, 1.773, 15.532], [7.795, 7.123, 18.174], [1.843, 0.279, 15.703], [2.208, 6.292, 14.55], [0.218, 0.232, 14.929], [10.132, 6.584, 12.202], [8.68, 1.634, 18.196], [2.011, 3.323, 15.828], [1.978, 7.376, 15.959], [5.837, 9.501, 14.767], [1.347, 1.961, 17.896], [6.233, 2.09, 17.382], [10.462, 7.389, 15.987], [0.07, 3.407, 13.296], [7.657, -0.037, 17.96], [3.74, 5.468, 17.594], [10.347, 8.662, 19.368], [4.603, 2.222, 12.816], [10.331, 0.252, 13.255], [8.428, 7.118, 14.649], [3.91, 3.516, 19.116], [9.167, 3.864, 19.219]]}, "run_times": ["melt and quench of 2 cells with the learned potential PET-MAD, 64 runs (166 atoms): 2,433 to 7,485 s each on 4 vCPUs (AMD EPYC, Intel Xeon).", "r²SCAN relaxation, 128 runs (166 atoms): 93 to 1,123 s each on 16 vCPUs (AMD EPYC, Intel Xeon).", "HSE06 single point, 4 runs (166 atoms): 483 to 681 s each on 16 vCPUs (AMD EPYC)."]}